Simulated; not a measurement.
{"material": "amorphous SiO₂/largely crystalline HfO₂ with an oxide layer of Ce, at 10.9×10¹⁴ cations/cm²", "family": "thinner and thicker dipole layers between amorphous silica and largely crystalline hafnia", "design": {"dopant": "Ce", "codopant": null, "share": 50, "cations": 12}, "added_cations_1e14_per_cm2": {"Ce": 10.88}, "method": "Learned potentials made this structure. NEP89 quenched the two films, and PET-MAD relaxed them, and then, with every mass set to 25 u, melted the middle of the stack at 5000 K, held it at 3200 K for 4.5 ps, cooled it to 1400 K in 9 ps and then to 100 K, and relaxed it. r²SCAN at 500 eV (PAW, Γ point, dipole correction) then relaxed it for up to 12 steps, towards 0.12 eV/Å. Atoms tagged 0 stayed where the potentials put them, and those tagged 2 moved as one body. The undoped stacks' and crystalline oxides' values were calculated beforehand in the DFT code, with the same PAW files. A threshold shift is the vacuum step of a blank, which is the same stack with a layer of HfO₂, less this stack's. The blank's layer has as many cations as this one. What HSE06 adds to the blank is taken from a blank with eight. No cell was tested for whether bonds still join the silica to the hafnia.", "check_against_measurements": "At this dose the method failed its check. With La, Al and Y, mean shifts from the blank were 0.37 V off, where predicting no shift gives 0.29, though the three came out in the measured order. From the stack with no layer, which wasn't the check's zero, they were 0.20 V off. The measured values were interpolated or scaled from other doses, and the other elements and quantities are unchecked at this one. No measured shift was compared for Ce.", "limits": "There is no silicon channel, gate metal or fixed charge, and the layer was put at the interface by hand. The potentials have no explicit long-range electrostatics. PET-MAD's energies favour large dipoles more than r²SCAN's do, so it probably exaggerates differences between layers. The slab's free faces can set its gap. The melt's height is fixed by an assumed volume for each oxide, which the added thickness mostly repeats.", "note": "This is one small glass. Its step scatters from glass to glass by 0.6 to 1.2 V, depending on the layer, so only the mean of many is a prediction. A state's shares are as the DFT code divides it among the atoms, and another division would give other shares.", "zero_of_the_shifts": "The blank only adds HfO₂ to HfO₂, which should shift nothing, yet its vacuum step lies 0.41 ± 0.05 V from that of the stack with no layer, for an unknown cause. So the zero of these shifts is unsure by about that much, and those from the blank were mostly more negative than the measured ones.", "threshold_shift_of_all_cells_V": {"mean": -0.742, "standard_error": 0.063, "cells": 125, "mean_from_the_stack_with_no_layer": -0.341}, "r2SCAN": {"vacuum_step_hafnia_less_silica_eV": -1.837, "slab_gap_eV": 1.383, "highest_filled_state_shares": {"O": 0.93, "Si": 0.0, "Hf": 0.05, "Ce": 0.02}, "lowest_empty_state_shares": {"O": 0.05, "Si": 0.0, "Hf": 0.0, "Ce": 0.95}, "threshold_shift_V": 0.4, "largest_force_left_eV_per_angstrom": 0.067, "dopants": {"Ce": {"effective_coordination_number": 5.18, "oxygen_bond_angstrom": 2.245, "share_of_its_oxygens_on_Si": 0.51, "share_of_its_oxygens_on_Hf": 0.4}}, "Si_O_Si_bridges": 35, "oxygens_on_one_Si": 26, "O_O_bonds": 0}, "structure_from_the_learned_potentials": {"cell_angstrom": [10.5, 10.5, 31.0], "elements": "O O O O Si O Si O O O O O Si O O Si Si Si O Si Si O O O Si O Si O O Si O O O Si O O O O O Si Si O O Si O O O O O Si Si O O O O O O Si Si O Si O O O Si Si O O Si O O Si O Hf Hf O O O O O O O O O O O O Hf O O Hf Hf O O O Hf Hf O O Hf O Hf Hf O Hf Hf Hf Hf O O Hf O Hf O O O O O O O O O O Hf O O O O Hf Hf Hf Hf O O O O Hf O Hf O O Hf O O O O O O Ce O O Ce O O Ce O Ce Ce Ce O O O O O O Ce O O O O O O Ce O Ce Ce O Ce Ce O", "tags": "010011110010000101000110111100010010000011101100100010111111000110101101212112222211122112221222111211121121112222121111211121222112122222212111111111111111111111111111111111111111", "positions_angstrom": [[7.958, 3.794, 7.627], [6.189, 8.601, 10.007], [5.118, 6.359, 5.327], [9.864, 5.05, 6.076], [2.912, 9.706, 9.557], [1.435, 4.688, 14.454], [0.266, 2.419, 18.533], [2.835, 9.164, 17.359], [9.252, 0.925, 7.778], [0.346, 1.408, 5.645], [8.109, 4.41, 14.572], [6.62, 9.999, 7.641], [1.799, 3.466, 8.589], [5.679, 4.941, 7.416], [5.818, 0.955, 5.468], [3.014, 4.298, 14.256], [1.825, 1.175, 6.323], [6.916, 7.378, 10.741], [1.164, 7.209, 6.534], [4.845, 2.131, 6.019], [5.746, 4.946, 5.783], [6.234, 3.675, 9.693], [8.406, 2.149, 12.183], [1.703, 10.051, 6.328], [0.951, 1.348, 10.328], [0.607, 1.554, 11.889], [4.345, 2.739, 16.559], [6.44, 0.179, 12.476], [5.318, 7.782, 7.657], [0.31, 5.913, 7.108], [3.46, 8.271, 5.982], [2.982, 3.973, 12.644], [8.858, 8.914, 8.807], [5.643, 9.071, 8.59], [2.999, 8.855, 10.908], [2.117, 8.838, 8.407], [7.311, 4.863, 5.318], [4.976, 3.59, 5.267], [1.847, 2.175, 7.611], [2.095, 8.552, 6.809], [9.392, 7.467, 9.395], [10.43, 7.528, 10.632], [7.969, 0.433, 10.255], [9.296, 1.217, 6.149], [3.605, 3.083, 15.149], [3.146, 3.843, 9.395], [4.357, 10.012, 8.908], [9.771, 6.56, 8.133], [8.047, 6.659, 9.848], [6.4, 3.652, 8.1], [5.002, 7.804, 6.057], [8.697, 2.614, 5.573], [4.417, 8.066, 13.019], [8.28, 0.032, 5.599], [10.474, 0.161, 9.843], [2.225, 6.695, 16.591], [3.173, 6.247, 11.236], [9.047, 10.499, 9.109], [9.964, 2.468, 12.6], [0.759, 2.85, 9.717], [6.719, 10.214, 6.004], [3.318, 1.574, 5.745], [5.481, 2.404, 7.529], [10.273, 2.298, 14.168], [9.185, 7.847, 16.421], [8.514, 4.124, 6.13], [2.388, 0.683, 10.0], [6.064, 8.851, 5.379], [7.858, 0.628, 11.887], [1.869, 7.512, 12.938], [1.253, 4.799, 7.84], [3.23, 7.693, 12.0], [6.206, 2.444, 23.91], [0.646, 9.517, 21.361], [7.67, 2.442, 25.302], [0.207, 6.44, 19.3], [4.475, 4.133, 17.429], [0.952, 5.945, 23.913], [0.953, 9.449, 23.909], [0.955, 2.448, 23.919], [8.928, 9.458, 23.712], [3.717, 7.698, 25.668], [10.233, 0.795, 22.092], [5.994, 4.06, 12.67], [4.785, 7.743, 22.168], [6.523, 4.19, 25.732], [3.68, 9.459, 23.713], [5.034, 4.505, 19.351], [3.919, 0.178, 19.714], [3.715, 4.196, 25.679], [5.093, 7.693, 24.203], [7.675, 5.942, 25.301], [3.676, 6.087, 19.467], [1.278, 7.697, 25.721], [8.931, 2.446, 23.72], [5.087, 0.695, 24.202], [8.887, 2.474, 21.554], [0.956, 9.658, 19.405], [2.245, 0.226, 21.773], [10.337, 0.698, 24.204], [4.8, 0.835, 22.146], [8.545, 5.912, 18.537], [7.571, 9.431, 21.882], [6.528, 7.693, 25.728], [3.518, 6.312, 21.454], [2.444, 0.353, 18.345], [7.675, 9.446, 25.298], [7.455, 2.239, 17.555], [2.037, 4.968, 21.43], [5.962, 9.576, 20.744], [2.425, 5.945, 25.298], [6.202, 9.444, 23.913], [2.424, 2.446, 25.307], [8.962, 4.197, 25.676], [3.54, 1.596, 17.298], [1.271, 0.695, 25.731], [2.475, 8.125, 20.974], [5.101, 5.017, 21.541], [5.93, 2.419, 16.288], [6.414, 2.941, 19.221], [8.962, 0.694, 25.677], [8.848, 5.477, 20.503], [4.181, 2.852, 20.361], [7.083, 5.677, 21.567], [6.52, 0.695, 25.727], [10.312, 3.943, 22.081], [3.713, 0.698, 25.675], [1.274, 4.199, 25.733], [10.34, 7.698, 24.2], [5.756, 1.225, 20.27], [3.996, 9.538, 21.497], [10.339, 4.194, 24.207], [0.089, 7.648, 22.108], [8.93, 5.948, 23.716], [8.967, 7.699, 25.669], [3.682, 5.942, 23.716], [2.424, 9.449, 25.297], [3.68, 2.45, 23.721], [5.087, 4.191, 24.207], [7.499, 7.528, 22.109], [6.204, 5.941, 23.916], [0.192, 5.809, 21.258], [7.067, 0.592, 18.796], [7.434, 1.063, 21.533], [9.12, 9.335, 20.634], [0.532, 1.087, 17.55], [9.356, 2.184, 19.389], [9.635, 6.291, 16.558], [9.981, 4.208, 15.723], [10.019, 4.024, 12.128], [0.71, 9.658, 14.317], [1.154, 5.438, 12.181], [7.508, 3.799, 21.967], [8.28, 0.228, 16.719], [9.977, 0.375, 15.363], [1.525, 2.121, 19.569], [1.914, 7.483, 18.432], [6.034, 5.24, 15.63], [2.514, 2.384, 21.551], [5.967, 6.185, 11.209], [7.816, 4.458, 17.411], [9.097, 2.438, 16.39], [9.898, 6.379, 13.179], [8.168, 7.808, 17.782], [5.22, 6.817, 16.518], [3.588, 7.791, 15.391], [8.921, 10.276, 12.846], [8.688, 8.458, 15.006], [0.326, 3.849, 17.811], [5.172, 9.228, 15.261], [10.325, 8.878, 16.983], [7.722, 7.913, 12.053], [6.496, 8.882, 13.773], [6.683, 6.571, 14.142], [9.002, 9.972, 18.57], [7.73, 5.163, 12.653], [6.635, 5.802, 19.517], [10.138, 8.438, 12.806], [4.622, 4.386, 10.976], [3.967, 5.582, 14.562]]}, "structure_after_r2SCAN": {"cell_angstrom": [10.5, 10.5, 31.0], "elements": "O O O O Si O Si O O O O O Si O O Si Si Si O Si Si O O O Si O Si O O Si O O O Si O O O O O Si Si O O Si O O O O O Si Si O O O O O O Si Si O Si O O O Si Si O O Si O O Si O Hf Hf O O O O O O O O O O O O Hf O O Hf Hf O O O Hf Hf O O Hf O Hf Hf O Hf Hf Hf Hf O O Hf O Hf O O O O O O O O O O Hf O O O O Hf Hf Hf Hf O O O O Hf O Hf O O Hf O O O O O O Ce O O Ce O O Ce O Ce Ce Ce O O O O O O Ce O O O O O O Ce O Ce Ce O Ce Ce O", "tags": "010011110010000101000110111100010010000011101100100010111111000110101101212112222211122112221222111211121121112222121111211121222112122222212111111111111111111111111111111111111111", "positions_angstrom": [[7.958, 3.794, 7.627], [6.166, 8.622, 10.018], [5.118, 6.359, 5.327], [9.864, 5.05, 6.076], [2.905, 9.712, 9.553], [1.143, 4.551, 14.248], [-0.257, 2.247, 18.354], [2.354, 8.907, 17.286], [9.252, 0.925, 7.778], [0.346, 1.408, 5.645], [7.902, 4.328, 14.459], [6.62, 9.999, 7.641], [1.799, 3.466, 8.589], [5.679, 4.941, 7.416], [5.818, 0.955, 5.468], [2.7, 4.113, 14.048], [1.825, 1.175, 6.323], [6.833, 7.347, 10.696], [1.164, 7.209, 6.534], [4.845, 2.131, 6.019], [5.746, 4.946, 5.783], [6.211, 3.697, 9.701], [8.202, 2.101, 12.121], [1.703, 10.051, 6.328], [0.917, 1.349, 10.336], [0.464, 1.562, 11.872], [3.869, 2.488, 16.352], [6.264, 0.098, 12.391], [5.318, 7.782, 7.657], [0.31, 5.913, 7.108], [3.46, 8.271, 5.982], [2.704, 3.856, 12.43], [8.858, 8.914, 8.807], [5.643, 9.071, 8.59], [2.954, 8.843, 10.899], [2.117, 8.838, 8.407], [7.311, 4.863, 5.318], [4.976, 3.59, 5.267], [1.847, 2.175, 7.611], [2.095, 8.552, 6.809], [9.325, 7.447, 9.375], [10.317, 7.424, 10.652], [7.902, 0.395, 10.212], [9.296, 1.217, 6.149], [3.225, 2.836, 14.891], [3.169, 3.829, 9.333], [4.357, 10.012, 8.908], [9.771, 6.56, 8.133], [7.956, 6.648, 9.782], [6.4, 3.652, 8.1], [5.002, 7.804, 6.057], [8.697, 2.614, 5.573], [4.176, 7.939, 13.052], [8.28, 0.032, 5.599], [10.446, 0.167, 9.834], [1.747, 6.483, 16.431], [2.995, 6.21, 11.189], [9.022, 10.499, 9.096], [9.758, 2.451, 12.505], [0.775, 2.867, 9.733], [6.719, 10.214, 6.004], [3.318, 1.574, 5.745], [5.481, 2.404, 7.529], [10.01, 2.295, 14.089], [8.694, 7.724, 16.307], [8.514, 4.124, 6.13], [2.358, 0.679, 10.03], [6.064, 8.851, 5.379], [7.685, 0.569, 11.834], [1.63, 7.487, 12.843], [1.253, 4.799, 7.84], [3.029, 7.643, 11.968], [5.521, 2.257, 23.717], [-0.018, 9.336, 21.171], [6.986, 2.255, 25.109], [-0.534, 6.335, 19.154], [3.888, 3.858, 17.233], [0.268, 5.758, 23.72], [0.269, 9.262, 23.716], [0.271, 2.26, 23.726], [8.244, 9.27, 23.519], [3.032, 7.511, 25.476], [9.542, 0.605, 21.893], [5.785, 4.093, 12.752], [4.13, 7.541, 21.97], [5.838, 4.003, 25.539], [2.995, 9.272, 23.52], [4.423, 4.34, 19.106], [3.264, 0.048, 19.567], [3.031, 4.009, 25.486], [4.408, 7.506, 24.01], [6.991, 5.754, 25.108], [3.019, 5.864, 19.255], [0.594, 7.51, 25.529], [8.247, 2.258, 23.527], [4.402, 0.508, 24.009], [8.205, 2.324, 21.392], [0.332, 9.553, 19.237], [1.585, 0.02, 21.635], [9.652, 0.51, 24.011], [4.102, 0.694, 21.937], [7.831, 5.817, 18.397], [6.92, 9.245, 21.707], [5.844, 7.505, 25.535], [2.847, 6.114, 21.232], [1.891, 0.139, 18.131], [6.991, 9.259, 25.106], [7.001, 2.117, 17.435], [1.327, 4.837, 21.197], [5.3, 9.41, 20.576], [1.741, 5.758, 25.106], [5.518, 9.257, 23.72], [1.739, 2.259, 25.114], [8.278, 4.009, 25.483], [3.035, 1.31, 17.02], [0.587, 0.507, 25.538], [1.84, 7.95, 20.737], [4.417, 4.81, 21.348], [5.478, 2.232, 16.133], [5.881, 2.796, 19.081], [8.278, 0.507, 25.484], [8.149, 5.243, 20.318], [3.595, 2.673, 20.093], [6.39, 5.493, 21.412], [5.835, 0.508, 25.535], [9.622, 3.764, 21.903], [3.029, 0.51, 25.482], [0.59, 4.011, 25.54], [9.656, 7.51, 24.007], [5.152, 1.054, 20.059], [3.344, 9.334, 21.309], [9.655, 4.007, 24.015], [-0.566, 7.473, 21.922], [8.245, 5.76, 23.523], [8.283, 7.511, 25.476], [2.998, 5.755, 23.523], [1.74, 9.262, 25.104], [2.996, 2.262, 23.528], [4.403, 4.004, 24.014], [6.859, 7.348, 21.921], [5.519, 5.753, 23.724], [-0.517, 5.632, 21.087], [6.472, 0.431, 18.607], [6.778, 0.885, 21.346], [8.46, 9.135, 20.438], [0.054, 0.967, 17.319], [8.781, 1.996, 19.118], [9.08, 6.159, 16.449], [9.73, 4.143, 15.613], [9.785, 3.983, 11.966], [0.352, 9.571, 14.358], [0.936, 5.414, 12.03], [6.826, 3.633, 21.847], [7.803, 0.169, 16.552], [9.529, 0.394, 15.222], [0.947, 1.895, 19.419], [1.22, 7.262, 18.216], [5.725, 4.898, 15.321], [2.02, 2.099, 21.34], [5.836, 6.184, 11.129], [7.216, 4.316, 17.278], [8.658, 2.398, 16.244], [9.706, 6.264, 13.159], [7.588, 7.742, 17.583], [4.932, 6.431, 16.425], [3.376, 7.545, 15.441], [8.751, 10.263, 12.821], [8.316, 8.371, 14.872], [-0.088, 3.708, 17.708], [4.942, 9.003, 15.315], [9.85, 8.692, 16.924], [7.616, 7.819, 12.042], [6.202, 8.771, 13.728], [6.445, 6.453, 14.063], [8.419, 9.831, 18.409], [7.605, 5.17, 12.562], [5.956, 5.704, 19.354], [9.926, 8.372, 12.84], [4.515, 4.353, 10.961], [3.647, 5.383, 14.399]]}, "run_times": ["melt and quench of 2 cells with the learned potential PET-MAD, 64 runs (180 atoms): 2,544 to 5,465 s each on 4 vCPUs (AMD EPYC, Intel Xeon).", "r²SCAN relaxation, 127 runs (180 atoms): 558 to 12,392 s each on 16 vCPUs (AMD EPYC, Intel Xeon).", "HSE06 single point, 4 runs (180 atoms): 775 to 987 s each on 16 vCPUs (AMD EPYC, Intel Xeon)."]}